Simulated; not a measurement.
{"formula": "IrSe2", "space_group": "Pnma", "property": "an insulator's gap by self-consistent GW, the same whatever the starting functional", "method": {"name": "QSGW, starting from the crystal as relaxed in HSE06", "program": "VASP 6.6.1; our DFT code", "as_run": ["QSGW, by VASP on top of our DFT code's G₀W₀, on the structure that HSE06 relaxed in our DFT code, without spin–orbit coupling or phonons. Starting from HSE06, the levels and orbitals are iterated in both G and the screening."], "by_quantity": ["band gap, least direct gap: QSGW"], "in_general": "Quasiparticle self-consistent GW iterates the levels and orbitals until they reproduce themselves, so it doesn't depend on the starting functional. Its screening lacks the attraction between electrons and holes and is too weak, so its gaps were 0.55 eV wider than measured ones on average over 154 crystals (Großmann and colleagues, 2025). Spin–orbit coupling and phonons, which both narrow gaps, are left out. Our DFT code calculates the first step and VASP the further cycles. Our own scripts extrapolate the first step in plane waves and k-points, add the cycles' change, corrected for their coarse mesh, and interpolate onto denser bands."}, "values": {"band_gap_by_QSGW_in_eV": 0.75, "least_direct_gap_by_QSGW_in_eV": 1.24}, "structure": {"cell": {"a": 20.941, "b": 3.753, "c": 5.947}, "sites": [["Ir", "4c", 0.0766, 0.25, 0.0692], ["Ir", "4c", 0.3044, 0.25, 0.0552], ["Se", "4c", 0.1226, 0.25, 0.4515], ["Se", "4c", 0.263, 0.25, 0.6765], ["Se", "4c", 0.3601, 0.25, 0.4271], ["Se", "4c", 0.4905, 0.25, 0.7224]], "relaxed_in": "HSE06", "starting_structure": "a measured one from the Crystallography Open Database"}, "notes_on_the_results": {"notes": ["QSGW, by VASP on top of our DFT code's G₀W₀, on the structure that HSE06 relaxed in our DFT code, without spin–orbit coupling or phonons. Starting from HSE06, the levels and orbitals are iterated in both G and the screening.", "Band gap by QSGW: 0.75 eV, indirect, from a point near k = (0, 0.14, 0.09) to the zone-boundary point k = (0, 0.5, 0.5). The least direct gap is 1.24 eV, at a point near k = (0, 0, 0.1). Here k is in the reciprocal axes of the conventional cell.", "Between the two edge states HSE06 gives a gap of 0.78 eV, one step of GW from it gives 0.85 and QSGW gives 0.75.", "Spin–orbit coupling changes r²SCAN's gap by under 0.02 eV, which isn't included."], "on_the_method": {"caveats": ["The numerical error is about ±0.23 eV, its largest part from the wide broadening with which the cycles were run."], "uncertainty_of_the_calculation": {"band gap": "0.23 eV"}}}, "run_times": {"this_calculation": ["Our DFT code, G₀W₀@HSE06 quasiparticle energies with their ground state, 3 runs (24 atoms): from 52 s (2 k-points, 1,394 bands, 105 eV screening cutoff) to 2.7 min (2 k-points, 2,501 bands, 165 eV screening cutoff) on 16 vCPUs (AMD EPYC), summing to 4.8 min.", "Our DFT code, G₀W₀@HSE06 quasiparticle energies with their ground state, 2 runs (24 atoms): 1.7 min (18 k-points, 1,257 bands, 100 eV screening cutoff) and 5.7 min (2 k-points, 4,701 bands, 260 eV screening cutoff) on 60 vCPUs (AMD EPYC).", "Our DFT code, G₀W₀@HSE06 quasiparticle energies with their ground state (24 atoms, 2 k-points, 1,257 bands, 100 eV screening cutoff): 2.5 min on 4 vCPUs (AMD EPYC).", "Our DFT code, r²SCAN single point with band energies, 3 runs (24 atoms, 48 k-points): from 26 s (bands at 7 k-points) to 52 s (bands at 1 k-point) on 4 vCPUs, summing to 2.0 min.", "Our DFT code, r²SCAN single point with band energies, 3 runs (24 atoms, 48 k-points): from 14 s (bands at 25 k-points) to 76 s (bands at 83 k-points) on 16 vCPUs, summing to 1.9 min.", "Our DFT code, r²SCAN single point, 2 runs (24 atoms): 27 s (20 k-points) and 70 s (80 k-points) on 4 vCPUs (Intel Xeon).", "Our DFT code, r²SCAN+SOC single point with band energies (24 atoms, 36 k-points, with a search for the band edges over many further k-points): 76 s on 16 vCPUs (Intel Xeon)."]}}